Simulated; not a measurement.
{"material": "amorphous Si₆₃Ca₃₇ oxynitride with 36% N", "family": "silicate glasses and oxynitrides", "design": {"base": "Si", "second": "Ca", "second_percent": 37, "third": null, "third_percent": 0, "fourth": null, "fourth_percent": 0, "nitrogen": 36}, "nominal_atomic_percent": {"Ca": 15.54, "N": 20.88, "O": 37.12, "Si": 26.46}, "method": "The learned potential PET-MAD-S 1.6 cooled 6 melts of about 98 atoms (starting temperature 3700 to 4300 K) at 82 to 95 K/ps, with its pressure corrected to DFT's, to 45% of their starting temperature, and then to 300 K in a few ps. r²SCAN+rVV10 then relaxed each glass's atoms and volume at 0 K. Springs kept the hot anions from pairing. So fast a quench leaves more disorder than a real glass has, and the composition may really crystallise or unmix. VASP then calculated the cells in r²SCAN+rVV10 at one k-point, without spin. A cell counts as relaxed if no force is over 0.15 eV/Å. A learned potential proposes how the ions follow a strain or a field, and directions in which it slides are pinned. That can leave one cell's modulus a fifth too high. The moduli are Voigt's averages, an upper bound. Neighbours are counted within 1.32 times the cation's usual distance to its three nearest anions, and their means are over the cations. The mean bond length averages each kind of bond's median. The formation energy is from the elements' crystals and molecules, whose runs had their own cutoff and k-meshes, with no correction. The electrons' responses are plain r²SCAN's. The spectrum is of independent electrons on a finer mesh, with the empty bands raised by HSE06's shift. Tauc's line is fitted where α is 30,000 to 200,000 per cm, and no gap is given where it ends well below the cells' lowest transitions. The index is at 633 nm, from ε∞ in a finite field, with that spectrum's dispersion.", "check_against_measurements": {"summary": "Against measurements on dense films and bulk glasses of oxides and oxynitrides, this method's mean error, and its root-mean-square error in a change, were: density 1% low and 5% (45 cases); Young's modulus 18% low and 21% (29 cases); index 1% high and 3% (34 cases); dielectric constant κ 3% low and 37% (76 cases); Tauc gap 13% low and 23% (31 cases, and 1 with no value). Over amorphous materials of all sorts, they were 1% high and 2% for 50 bond lengths, and 1% high and 13% for 53 coordination numbers. No formation energy or thermal conductivity was compared.", "properties": {"density": {"bar": "met", "least_change_taken_as_resolved": "12%"}, "Young's modulus": {"bar": "missed, with an error in a change of 21% (23% among films), against a bar of 11% and 64% for predicting no change", "least_change_taken_as_resolved": "26%"}, "refractive index": {"bar": "missed, with an error in a change of 4.1% among films, against a bar of 3.5% and 19% for predicting no change", "least_change_taken_as_resolved": "7%"}, "dielectric constant κ": {"bar": "missed, with an error in a change of 37% (45% among films), against a bar of 15% and 90% for predicting no change", "least_change_taken_as_resolved": "57%"}, "Tauc gap": {"bar": "missed, with an error in a change of 23%, against a bar of 9% and 39% for predicting no change", "least_change_taken_as_resolved": "26%"}, "mean bond length": {"bar": "missed, with an error in a change of 2.7% among films, against a bar of 2% and 22% for predicting no change", "least_change_taken_as_resolved": "4%"}, "mean coordination number": {"bar": "missed, with an error in a change of 13% (15% among films), against a bar of 10% and 69% for predicting no change", "least_change_taken_as_resolved": "17%"}}}, "density_g_per_cm3": {"mean": 2.861, "standard_error": 0.031, "cells": 6}, "youngs_modulus_gpa": {"mean": 108.155, "standard_error": 5.863, "cells": 5}, "refractive_index": {"mean": 1.765, "standard_error": 0.01, "cells": 4}, "static_dielectric_constant": {"mean": 8.861, "standard_error": 0.183, "cells": 4}, "tauc_gap_ev": {"mean": 5.128, "standard_error": 0.17, "cells": 4}, "mean_coordination": {"mean": 4.744, "standard_error": 0.046, "cells": 6}, "mean_bond_length_angstrom": {"mean": 2.033, "standard_error": 0.011, "cells": 6}, "formation_energy_ev_per_atom": {"mean": -2.443, "standard_error": 0.007, "cells": 6}, "reuss_lower_bound_on_youngs_modulus_gpa": 97.73, "neighbours": {"Ca": {"N": {"number": 1.89, "median_distance_angstrom": 2.545}, "O": {"number": 4.11, "median_distance_angstrom": 2.385}}, "N": {"Ca": {"number": 1.41, "median_distance_angstrom": 2.545}, "Si": {"number": 2.344, "median_distance_angstrom": 1.713}}, "O": {"Ca": {"number": 1.716, "median_distance_angstrom": 2.385}, "Si": {"number": 1.537, "median_distance_angstrom": 1.648}}, "Si": {"N": {"number": 1.845, "median_distance_angstrom": 1.713}, "O": {"number": 2.161, "median_distance_angstrom": 1.648}}}, "spectrum": {"note": "Near and below the gap it includes the defect states that so fast a quench leaves.", "photon_energy_ev": [4.1, 4.6, 5.1, 5.6, 6.1, 6.6, 7.1, 7.6, 8.1], "epsilon_2": [0.0, 0.004, 0.047, 0.141, 0.359, 0.69, 1.202, 1.756, 2.206]}, "notes_on_the_results": {"remarks": ["Cell 5 gave no elastic constants. They came out unstable, which this method's noise can cause.", "HSE06's highest filled and lowest empty levels at Γ, which may be a defect's, lie 4.16, 4.39, 4.63, 4.45 eV apart in the cells. It puts the six levels on each side of the gap 1.01 eV further apart, on average, than r²SCAN does.", "Tauc's line is fitted to the cells' mean r²SCAN spectrum of independent electrons, raised by that much, where α is 30,000 to 200,000 cm⁻¹. α first reaches 10,000 cm⁻¹ at 5.25 eV and 100,000 cm⁻¹ at 6.55 eV.", "The cells' own indices are 1.748, 1.784, 1.747, 1.780, and those cells' mean density is 2.827 g/cm³."]}, "run_times": ["melt and quench on the learned potential PET-MAD-S 1.6 (with VASP's single points, to correct its pressure), 6 runs (95 to 102 atoms): 3,081 to 8,652 s each on 4 vCPUs (AMD EPYC, Intel Xeon).", "r²SCAN+rVV10 relaxation in VASP, 6 runs (95 to 102 atoms): 320 to 421 s each on 16 vCPUs (AMD EPYC, Intel Xeon).", "r²SCAN response to a field in VASP, 4 runs (95 to 102 atoms): 1,137 to 1,888 s each on 16 vCPUs (AMD EPYC, Intel Xeon).", "r²SCAN response to a field in VASP (again, by damped steps, as the Born charges had missed their sum rule) (98 atoms): 3,198 s on 16 vCPUs (AMD EPYC).", "r²SCAN+rVV10 force constants in VASP, 4 runs (95 to 102 atoms): 438 to 799 s each on 16 vCPUs (AMD EPYC, Intel Xeon).", "r²SCAN+rVV10 elastic constants in VASP, 5 runs (95 to 102 atoms): 666 to 1,444 s each on 16 vCPUs (AMD EPYC, Intel Xeon).", "HSE06 levels in VASP, 4 runs (95 to 102 atoms): 167 to 215 s each on 16 vCPUs (AMD EPYC).", "r²SCAN optical spectrum in VASP, 4 runs (95 to 102 atoms): 644 to 986 s each on 16 vCPUs (AMD EPYC).", "r²SCAN+rVV10 elastic constants in VASP, with no result: 803 s on 16 vCPUs (AMD EPYC)."]}